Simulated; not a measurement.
{"formula": "Y2Be2GeO7", "space_group": "P-42_1m", "property": "surface energy and band edges", "of": {"face": "(1 0 1)", "termination": "Y, with O at 0.10 Å beneath it as cut"}, "method": {"name": "r²SCAN on a slab, with HSE06 for the band edges that are marked so", "program": "dft", "known_error": "In our tests on ten faces, ionisation energies were on average 0.4 eV off in HSE06 and 0.8 in r²SCAN, and up to 1.1 and 1.7 too low (MgO), and seven faces' affinities 0.3 and 0.4 eV off on average, and up to 0.9 and 1.2; the surface energy is untested."}, "notes": ["The band edges are the crystal's own, and leave out the face's states in the gap.", "The cut breaks 12.3 Y–O (2.34 to 2.45 Å), 3.1 Be–O (1.58 Å) and 3.1 Ge–O (1.74 Å) bonds per nm², for the two new faces together.", "The slab is bare and stoichiometric. A learned potential (PET-OMat) chose its cut and starting positions, from which r²SCAN relaxed it, with its middle held. A reconstruction may have been missed.", "The remaining notes are on the crystal's structure and ground state.", "The gap in r²SCAN is typically 20 to 30% too narrow, by our tests."], "caution": "Some of these results are doubtful; see the notes after them.", "values": {"surface_energy_J_per_m2": 1.67, "ionisation_energy_eV": 6.78, "electron_affinity_eV": 1.39, "ionisation_energy_hse06_eV": 7.52, "electron_affinity_hse06_eV": 1.08, "gap_at_face_eV": 4.53, "filled_surface_states_above_valence_top_eV": 0.75, "empty_surface_states_below_conduction_bottom_eV": 0.11, "tensile_surface_stress_averaged_over_directions_N_per_m": -0.2, "outer_atoms_move_out_from_slab_middle_A": {"Y": -0.24}}, "structure": {"cell": {"a": 7.393, "c": 4.785}, "sites": [["Y", "4e", 0.1585, 0.6585, 0.4949], ["Be", "4e", 0.3648, 0.8648, 0.0479], ["Ge", "2a", 0, 0, 0], ["O", "2c", 0, 0.5, 0.8138], ["O", "4e", 0.3577, 0.8577, 0.7182], ["O", "8f", 0.0814, 0.1711, 0.7842]], "relaxed_in": "r²SCAN", "starting_structure": "a measured one from the Crystallography Open Database", "slab": {"atoms": 120, "thickness_A": 20.1, "surface_cell": {"a": 7.39, "b": 8.81, "gamma": 90.0}}}, "ground_state": {"method": "r²SCAN", "program": "dft", "energy_above_hull_meV_per_atom": 0, "magnetic_order": "none"}, "notes_on_the_results": {"notes": ["The lowest of the face's empty states lies only 1.50 eV under the vacuum level, and so may reach well outside the face.", "Another cut of this face gives 1.78 J/m²."]}, "run_times": {"this_property": ["The learned potential PET-OMat, first guess at the structure, which DFT may not use (24 atoms): 7 s on 4 vCPUs (Intel Xeon).", "The learned potential PET-OMat, screening and relaxations of candidate slabs, 4 runs (at most 128 atoms): from 2.6 min (1 face) to 11 min (12 faces) on 16 vCPUs (AMD EPYC), summing to 22 min.", "r²SCAN relaxation in a fixed cell (48 atoms, 12 k-points, cell with vacuum, 5 steps): 62 s on 4 vCPUs (Intel Xeon 6975P-C).", "r²SCAN relaxation in a fixed cell (96 atoms, 6 k-points, cell with vacuum, 8 steps): 67 s on 16 vCPUs (AMD EPYC).", "r²SCAN single point, 4 runs: from 14 s (24 atoms, 60 k-points) to 88 s (96 atoms, 6 k-points, cell with vacuum) on 4 vCPUs, summing to 3.4 min.", "r²SCAN relaxation in a fixed cell, 8 runs (cell with vacuum): from 22 s (72 atoms, 6 k-points, 8 steps) to 2.2 min (144 atoms, 6 k-points, 7 steps) on 16 vCPUs, summing to 7.7 min.", "r²SCAN single point, 15 runs: from 11 s (72 atoms, 4 k-points, cell with vacuum) to 2.1 min (72 atoms, 72 k-points, cell with vacuum) on 16 vCPUs, summing to 11 min.", "r²SCAN single point, 3 runs: from 15 s (24 atoms, 50 k-points) to 27 s (48 atoms, 6 k-points, cell with vacuum) on 4 vCPUs (AMD EPYC), summing to 58 s.", "r²SCAN single point with band energies, 5 runs (cell with vacuum): from 50 s (72 atoms, 15 k-points, bands at 22 k-points) to 2.8 min (144 atoms, 6 k-points, bands at 14 k-points) on 16 vCPUs, summing to 8.8 min.", "r²SCAN single point with band energies, 2 runs (24 atoms, bands at 1 k-point): 10 s (36 k-points) and 10 s (45 k-points) on 4 vCPUs (AMD EPYC).", "HSE06 single point with band energies (24 atoms, 36 k-points, bands at 1 k-point): 20 s on 16 vCPUs (AMD EPYC).", "HSE06 single point, 5 runs (cell with vacuum): from 39 s (48 atoms, 6 k-points) to 82 s (72 atoms, 4 k-points) on 16 vCPUs, summing to 5.9 min.", "Together these used 15 vCPU-hours.", "These runs were for 6 cuts of its faces together."]}}